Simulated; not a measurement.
{"formula": "MnRh5Al4", "space_group": "P4/mmm", "property": "surface energy and work function", "of": {"face": "(0 0 1)", "terminations": ["Mn, with Rh at 1.60 Å beneath it as cut", "Rh, with Al at 1.39 Å beneath it as cut"]}, "method": {"name": "r²SCAN on a slab", "program": "dft", "known_error": "In our r²SCAN tests on four faces of Fe and Ni, work functions were 0.25 to 1.0 eV too low, and Fe's mean surface energy matched measurement; other magnets' are untested."}, "notes": ["The slab was started in the crystal's magnetic order, and no other was tried at the face.", "The surface stress is rough: in our test on one face of a metal, it went from 0.8 to 1.9 N/m with the mesh and the thickness.", "The moments are sizes, for each element's outermost atoms, however deep those lie. Each is within a sphere whose radius is about 0.4 of its atom's shortest bond, so a change in that bond at the face changes the value by that alone.", "The cut breaks 44.8 Mn–Rh (2.65 Å) and 11.2 Mn–Al (2.99 Å) bonds per nm², for the two new faces together.", "The slab's two sides differ, so its energy and stress are their means, and any pair of numbers is in the order of the terminations.", "The slab is bare and stoichiometric. A learned potential (PET-OMat) chose its cut and starting positions, from which r²SCAN relaxed it, with its middle held. A reconstruction may have been missed, and no other thickness was tried.", "The remaining notes are on the crystal's structure and ground state.", "r²SCAN can give a metal moments that are too large, or that the real one lacks, and can choose the wrong order."], "structure": {"cell": {"a": 2.987, "c": 15.008}, "sites": [["Mn", "1a", 0, 0, 0], ["Rh", "1d", 0.5, 0.5, 0.5], ["Rh", "2h", 0.5, 0.5, 0.1066], ["Rh", "2h", 0.5, 0.5, 0.3029], ["Al", "2g", 0, 0, 0.1994], ["Al", "2g", 0, 0, 0.4001]], "relaxed_in": "r²SCAN", "starting_structure": "a calculated one from the Alexandria database", "slab": {"atoms": 10, "thickness_A": 15.0, "surface_cell": {"a": 2.99, "b": 2.99, "gamma": 90.0}}}, "values": {"mean_surface_energy_J_per_m2": 2.24, "work_function_eV": [2.95, 4.18], "mean_tensile_surface_stress_averaged_over_directions_N_per_m": 1.8, "outer_atoms_move_out_from_slab_middle_A": [{"Mn": -0.02}, {"Rh": -0.12}], "moment_within_spheres_of_topmost_atoms_μB": [{"Mn": 4.2, "Rh": 0.38}, {"Mn": 4.2, "Rh": 0.0}], "their_moment_within_spheres_in_the_crystal_μB": [{"Mn": 3.99, "Rh": 0.34}, {"Mn": 3.99, "Rh": 0.34}]}, "ground_state": {"method": "r²SCAN", "program": "dft", "energy_above_hull_meV_per_atom": 11, "magnetic_order": "ferromagnetic"}, "run_times": {"this_property": ["The learned potential PET-OMat, first guess at the structure, which DFT may not use (10 atoms): 13 s on 4 vCPUs (Intel Xeon).", "The learned potential PET-OMat, screening and relaxations of candidate slabs, 3 runs (at most 96 atoms): from 24 s (1 face) to 2.0 min (15 faces) on 16 vCPUs, summing to 2.9 min.", "r²SCAN relaxation in a fixed cell, 3 runs (spin-polarised, cell with vacuum): from 20 s (10 atoms, 169 k-points, 4 steps) to 2.8 min (40 atoms, 39 k-points, 5 steps) on 16 vCPUs (Intel Xeon), summing to 4.6 min.", "r²SCAN single point, 6 runs (spin-polarised): from 19 s (10 atoms, 361 k-points, cell with vacuum) to 4.8 min (40 atoms, 76 k-points, cell with vacuum) on 16 vCPUs (Intel Xeon), summing to 11 min.", "Together these used 4.9 vCPU-hours.", "These runs were for 3 cuts of its faces together."]}}